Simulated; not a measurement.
{"material": "amorphous Si₄₉H₃₅C₁₆ at 2.023 g/cm³", "family": "covalent amorphous films", "design": {"base": "Si", "second": "C", "second_percent": 16, "third": "H", "third_percent": 35, "fourth": null, "fourth_percent": 0, "packing": 92}, "nominal_atomic_percent": {"C": 16.0, "H": 35.0, "Si": 49.0}, "method": "One cell of this glass, which learned potentials quenched from the melt and DFT then relaxed. One cell's values scatter about the glass's. Springs hindered gas molecules from forming while it was hot, and where there is Si they also hinder any O from bonding to C or H. The density is an input. So fast a quench leaves far more dangling bonds than a real film has, and the composition may really crystallise or unmix. VASP then calculated the cells in r²SCAN+rVV10 at one k-point, without spin. A cell counts as relaxed if no force is over 0.15 eV/Å. A learned potential proposes how the ions follow a strain or a field, and directions in which it slides are pinned. That can leave one cell's modulus a fifth too high. The moduli are Voigt's averages, an upper bound. Neighbours are counted within 0.4 Å of the sum of their covalent radii but not across four-membered rings, and their means are over the atoms other than hydrogen. The mean bond length averages each kind of bond's median, and leaves out bonds to hydrogen. The formation energy is from the elements' crystals and molecules, whose runs had their own cutoff and k-meshes, with no correction. The electrons' responses are plain r²SCAN's. The spectrum is of independent electrons on a finer mesh, with the empty bands raised by HSE06's shift. The index is at 633 nm, from ε∞ in a finite field, with that spectrum's dispersion. A defect's absorption can pull a cell's index below √ε∞.", "check_against_measurements": {"summary": "Against measurements on deposited films, at their measured densities, this method's mean error, and its root-mean-square error in a change, were: Young's modulus 15% high and 31% (9 cases, and 4 with no value); index 31% high and 76% (10 cases, and 7 with no value); dielectric constant κ 4% low and 23% (13 cases, and 1 with no value). Over amorphous materials of all sorts, they were 1% high and 2% for 50 bond lengths, and 1% high and 13% for 53 coordination numbers. The index did no better than predicting no change. No formation energy or thermal conductivity was compared.", "properties": {"Young's modulus": {"bar": "missed, with an error in a change of 31%, against a bar of 22% and 143% for predicting no change", "least_change_taken_as_resolved": "37%"}, "dielectric constant κ": {"bar": "missed, with an error in a change of 23%, against a bar of 15% and 40% for predicting no change", "least_change_taken_as_resolved": "27%"}, "mean bond length": {"bar": "missed, with an error in a change of 2.7% among films, against a bar of 2% and 22% for predicting no change", "least_change_taken_as_resolved": "4%"}, "mean coordination number": {"bar": "missed, with an error in a change of 13% (15% among films), against a bar of 10% and 69% for predicting no change", "least_change_taken_as_resolved": "17%"}}, "failed": {"refractive index": "an error in a change of 76%, against a bar of 3.5% and 18% for predicting no change"}}, "caution": "Some of these results are doubtful; see the notes after them.", "atoms_in_the_cell": {"C": 21, "H": 46, "Si": 64}, "density_g_per_cm3": 2.023, "youngs_modulus_gpa": 75.301, "mean_coordination": 3.953, "mean_bond_length_angstrom": 2.214, "formation_energy_ev_per_atom": 0.106, "pressure_gpa": 1.259, "bulk_modulus_gpa": 50.603, "shear_modulus_gpa": 30.073, "hse06_gap_between_levels_at_gamma_ev": 0.613, "failures": ["It gave no response to a field. Its ε∞ was very uneven or far too large, as a level in the gap can make it, and is left out."], "structure_from_the_learned_potential": {"cubic_cell_side_angstrom": 11.983, "positions_angstrom": {"C": [[6.391, 4.111, 7.473], [6.171, 1.128, 7.636], [7.077, 10.246, 5.675], [11.594, 1.973, 7.304], [9.327, 11.679, 7.571], [5.666, 9.793, 2.556], [9.422, 11.056, 8.95], [6.568, 10.587, 1.613], [8.584, 2.251, 6.323], [7.079, 11.854, 2.359], [9.447, 8.104, 4.004], [6.436, 2.725, 2.698], [8.758, 2.311, 9.025], [5.878, 10.789, 0.236], [9.439, 6.638, 3.608], [8.081, 6.219, 3.035], [7.121, 1.799, 11.781], [5.038, 6.754, 9.548], [4.651, 7.316, 10.913], [8.386, 11.364, 10.045], [10.177, 10.958, 6.537]], "H": [[10.033, 11.386, 5.543], [8.681, 4.195, 4.429], [5.386, 7.55, 5.663], [9.431, 9.975, 8.796], [10.168, 8.293, 4.802], [5.878, 6.977, 1.713], [8.133, 10.241, 5.433], [6.613, 11.133, 5.258], [6.458, 3.54, 9.845], [4.833, 10.46, 0.303], [6.286, 4.307, 6.403], [5.28, 8.173, 11.162], [4.951, 10.436, 3.066], [6.237, 9.288, 3.336], [6.672, 2.585, 3.755], [8.441, 8.478, 7.047], [5.383, 3.972, 7.879], [5.949, 0.922, 6.589], [5.06, 5.088, 2.408], [5.112, 9.028, 2.014], [6.277, 0.162, 3.058], [6.944, 10.232, 6.754], [6.318, 10.138, 11.454], [8.272, 1.612, 5.492], [6.048, 6.345, 9.567], [4.372, 5.948, 9.234], [5.272, 10.519, 8.861], [10.42, 11.273, 9.356], [9.584, 6.062, 4.53], [5.018, 7.524, 8.775], [6.537, 0.213, 8.088], [11.235, 11.028, 6.787], [8.469, 8.387, 4.403], [7.332, 6.35, 3.828], [6.608, 9.362, 5.261], [8.09, 5.151, 2.808], [5.375, 2.498, 2.572], [7.391, 11.096, 9.672], [7.9, 11.565, 3.025], [6.804, 5.0, 7.942], [8.288, 11.641, 7.247], [5.479, 0.444, 10.073], [5.237, 1.399, 8.116], [6.588, 3.776, 2.466], [4.805, 6.57, 11.695], [9.944, 9.896, 6.483]], "Si": [[2.784, 0.689, 8.883], [1.614, 5.542, 7.133], [2.306, 9.601, 2.555], [2.451, 8.987, 8.862], [2.958, 7.394, 3.407], [0.659, 10.024, 4.161], [7.926, 9.334, 1.23], [8.513, 1.234, 10.576], [7.767, 5.828, 11.544], [1.848, 11.484, 5.506], [9.775, 3.893, 9.294], [8.803, 7.504, 8.099], [2.571, 4.774, 0.57], [0.735, 10.499, 11.21], [0.812, 6.527, 4.039], [9.761, 2.241, 1.985], [11.434, 2.868, 5.582], [3.49, 2.866, 9.42], [11.503, 6.619, 7.281], [4.098, 3.302, 11.64], [11.335, 7.922, 1.063], [1.507, 8.818, 0.562], [3.606, 5.251, 2.623], [7.341, 7.052, 1.486], [0.432, 8.135, 5.657], [1.098, 4.5, 5.147], [2.384, 7.694, 6.916], [0.869, 3.25, 0.845], [7.506, 1.61, 1.653], [10.861, 11.048, 0.442], [9.804, 9.212, 2.528], [4.019, 8.092, 5.383], [5.706, 0.549, 11.53], [1.785, 4.377, 9.068], [9.874, 4.945, 11.379], [2.956, 0.046, 2.479], [2.838, 7.813, 10.84], [3.973, 0.285, 4.598], [1.227, 1.0, 7.166], [11.255, 6.75, 11.02], [11.042, 11.115, 2.88], [3.868, 10.384, 5.947], [3.722, 1.136, 0.515], [3.929, 10.705, 8.247], [11.891, 3.042, 8.89], [9.518, 5.385, 7.443], [10.385, 1.249, 11.944], [10.801, 4.21, 1.395], [6.451, 3.565, 11.325], [11.025, 8.008, 9.08], [11.005, 6.206, 2.586], [8.621, 7.808, 10.333], [0.365, 9.984, 8.982], [1.364, 1.82, 2.639], [9.737, 1.491, 7.581], [8.972, 10.009, 11.297], [2.04, 0.408, 11.04], [2.656, 3.386, 3.91], [1.52, 5.927, 10.819], [0.346, 1.99, 10.946], [11.217, 1.401, 3.609], [7.368, 2.527, 7.705], [3.048, 2.025, 5.81], [9.32, 3.808, 5.701]]}}, "structure_relaxed_by_dft": {"cubic_cell_side_angstrom": 11.983, "positions_angstrom": {"C": [[6.59, 4.267, 7.49], [6.172, 1.176, 7.585], [7.007, 10.275, 5.566], [11.56, 1.712, 7.44], [9.202, 11.59, 7.611], [5.604, 9.891, 2.621], [9.359, 10.972, 8.991], [6.562, 10.616, 1.676], [8.63, 2.238, 6.307], [7.098, 11.897, 2.395], [9.515, 8.097, 4.099], [6.441, 2.779, 2.706], [8.719, 2.274, 9.034], [5.87, 10.82, 0.294], [9.501, 6.618, 3.722], [8.113, 6.204, 3.212], [7.093, 1.833, 11.788], [5.015, 6.727, 9.513], [4.589, 7.298, 10.869], [8.332, 11.294, 10.099], [9.944, 10.821, 6.519]], "H": [[9.842, 11.311, 5.543], [9.101, 4.107, 4.366], [5.428, 7.686, 5.55], [9.372, 9.886, 8.846], [10.268, 8.295, 4.871], [5.852, 7.042, 1.944], [7.993, 10.556, 5.21], [6.268, 10.952, 5.142], [6.537, 3.643, 9.843], [4.818, 10.503, 0.371], [6.662, 4.597, 6.447], [5.208, 8.164, 11.14], [4.884, 10.587, 3.063], [6.127, 9.408, 3.448], [6.729, 2.665, 3.761], [8.116, 8.365, 7.262], [5.528, 4.204, 7.756], [6.139, 0.77, 6.571], [5.026, 5.115, 2.024], [5.056, 9.112, 2.086], [6.319, 0.209, 3.119], [6.958, 10.318, 6.652], [6.292, 10.161, 11.507], [8.301, 1.615, 5.467], [6.034, 6.33, 9.549], [4.363, 5.905, 9.192], [5.348, 10.512, 8.781], [10.356, 11.211, 9.391], [9.677, 6.056, 4.65], [4.995, 7.492, 8.727], [6.44, 0.369, 8.265], [11.014, 10.748, 6.718], [8.552, 8.37, 4.549], [7.397, 6.336, 4.041], [6.785, 9.256, 5.261], [8.103, 5.133, 2.978], [5.379, 2.522, 2.623], [7.327, 11.036, 9.733], [7.957, 11.627, 3.026], [7.046, 5.034, 8.122], [8.14, 11.595, 7.361], [5.434, 0.444, 10.111], [5.17, 1.516, 7.844], [6.549, 3.835, 2.451], [4.72, 6.555, 11.667], [9.576, 9.796, 6.423]], "Si": [[2.794, 0.707, 8.87], [1.798, 5.499, 7.11], [2.302, 9.61, 2.514], [2.518, 9.059, 8.772], [2.993, 7.401, 3.348], [0.681, 9.949, 4.179], [7.908, 9.308, 1.344], [8.471, 1.209, 10.594], [7.607, 5.761, 11.738], [1.677, 11.432, 5.65], [9.774, 3.85, 9.288], [8.897, 7.462, 8.15], [2.466, 4.832, 0.416], [0.742, 10.544, 11.236], [0.929, 6.297, 4.034], [9.762, 2.247, 1.985], [11.631, 2.635, 5.706], [3.603, 2.924, 9.162], [11.664, 6.532, 7.266], [3.982, 3.321, 11.484], [11.364, 7.9, 1.138], [1.505, 8.801, 0.518], [3.603, 5.357, 2.374], [7.317, 7.04, 1.691], [0.495, 7.986, 5.575], [1.385, 4.215, 5.218], [2.46, 7.697, 6.854], [0.798, 3.303, 0.772], [7.499, 1.648, 1.66], [10.837, 10.998, 0.426], [9.813, 9.208, 2.614], [4.052, 8.214, 5.3], [5.678, 0.574, 11.568], [1.745, 4.297, 9.026], [9.785, 5.055, 11.321], [2.893, 0.11, 2.479], [2.775, 7.818, 10.751], [3.555, 0.559, 4.698], [0.805, 0.227, 7.675], [11.184, 6.921, 10.97], [11.121, 11.093, 2.841], [3.833, 10.524, 5.877], [3.698, 1.214, 0.542], [3.999, 10.776, 8.19], [11.87, 2.948, 8.905], [9.667, 5.346, 7.432], [10.359, 1.207, 11.95], [10.729, 4.249, 1.335], [6.358, 3.575, 11.309], [11.106, 8.099, 8.884], [11.033, 6.145, 2.64], [8.45, 7.614, 10.411], [0.449, 10.107, 8.962], [1.321, 1.873, 2.538], [9.671, 1.392, 7.609], [8.914, 9.913, 11.368], [2.091, 0.414, 11.046], [2.867, 3.421, 3.578], [1.403, 5.952, 10.67], [0.328, 1.935, 10.953], [11.253, 1.381, 3.618], [7.383, 2.579, 7.667], [4.063, 2.758, 5.432], [9.559, 3.719, 5.718]]}}, "notes_on_the_results": {"known_limit": "A later test found that the cells of amorphous Si₄₉H₃₅C₁₆ at 2.023 g/cm³ (a packing of 92) have partly unmixed. On average, Si is 89% of the atoms in a cell's richer half and 23% in the other, where a random mix would give about 56% and 41%. The means over the cells may therefore depend on their size, and needn't be a uniform film's. "}, "run_times": ["melt and quenches on learned NEPs in LAMMPS, and an anneal on PET-MAD-S 1.6, 6 runs (131 to 132 atoms): 3,554 to 7,071 s each on 4 vCPUs (AMD EPYC, Intel Xeon).", "r²SCAN+rVV10 relaxation in VASP, 5 runs (131 to 132 atoms): 585 to 1,857 s each on 16 vCPUs (AMD EPYC, Intel Xeon).", "r²SCAN response to a field in VASP, 2 runs (131 atoms): 1,865 to 2,813 s each on 16 vCPUs (AMD EPYC).", "r²SCAN+rVV10 force constants in VASP, 2 runs (131 atoms): 750 to 1,275 s each on 16 vCPUs (AMD EPYC).", "r²SCAN+rVV10 elastic constants in VASP, 5 runs (131 to 132 atoms): 736 to 1,734 s each on 16 vCPUs (AMD EPYC, Intel Xeon).", "HSE06 levels in VASP, 3 runs (131 to 132 atoms): 124 to 569 s each on 16 vCPUs (AMD EPYC).", "r²SCAN optical spectrum in VASP, 3 runs (131 to 132 atoms): 428 to 763 s each on 16 vCPUs (AMD EPYC, Intel Xeon).", "r²SCAN response to a field in VASP, with no result: 87 s on 16 vCPUs (Intel Xeon)."]}